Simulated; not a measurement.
{"formula": "Li2AlO(BO3)", "space_group": "P2_1/c", "property": "Seebeck coefficient against doping and temperature", "of": {"carriers": "electrons"}, "method": {"name": "Boltzmann equation at a constant relaxation time, on r²SCAN's bands with spin–orbit coupling", "program": "The DFT code and BoltzTraP2 26.3.1", "known_error": "In our only tests with gaps over 1 eV in r²SCAN, on three oxides and TiCoSb, whose gaps reach 2.2 eV, it fell short of all 14 measured coefficients, typically by a third. Our checks add no k-points between the lines that a note describes, so a value can occasionally be off by several times what they show, above all where many bands cross near an edge, as in a supercell."}, "notes": ["Each mass is that of one parabolic band with as many electrons and the same conductivity or Seebeck coefficient.", "The values without an axis are for grains of all orientations side by side. In so low a symmetry the axes are the conductivity's principal ones, which are found anew at each doping and temperature.", "While one sign of carrier conducts, the coefficient depends on how the relaxation time changes with energy, and not on its length. The second set of values has scattering in proportion to the density of states, which in doped crystals missed measurements by more, nearly always falling short, and sometimes had the wrong sign.", "The highest power factor is sought among the dopings of 10¹⁷ to 10²¹ per cm³ that give the coefficient the carriers' own sign, and leave the Fermi level within 0.5 eV of the gap.", "Doping only moves the Fermi level in the static crystal's bands, which is crude at 10²¹ per cm³. Phonon drag and polarons are left out, and whether the crystal can be so doped or so heated isn't calculated.", "The remaining notes are on the crystal's structure and ground state.", "The gap in r²SCAN is typically 20 to 30% too narrow, by our tests."], "caution": "Some of these results are doubtful; see the notes after them.", "values": {"net_doping_per_cm3": [1e+18, 1e+19, 1e+20, 1e+21], "seebeck_coefficient_microvolt_per_K": {"300 K": [-422, -229, -77, null], "600 K": [-512, -316, -138, null], "900 K": [-565, -368, -181, null]}, "seebeck_coefficient_with_scattering_by_density_of_states_microvolt_per_K": {"300 K": [-377, -188, -52, null], "600 K": [-465, -270, -100, null], "900 K": [-516, -320, -138, null]}, "seebeck_coefficient_by_axis_microvolt_per_K": {"best conducting": {"300 K": [-422, -230, -78, null], "600 K": [-512, -316, -138, null], "900 K": [-566, -369, -182, null]}, "second": {"300 K": [-421, -229, -77, null], "600 K": [-512, -315, -137, null], "900 K": [-565, -368, -181, null]}, "third": {"300 K": [-421, -229, -77, null], "600 K": [-511, -315, -137, null], "900 K": [-564, -367, -180, null]}}, "conductivity_over_relaxation_time_1e18_per_ohm_m_s": {"300 K": [0.049, 0.49, 4.7, null], "600 K": [0.048, 0.47, 4.6, null], "900 K": [0.046, 0.46, 4.5, null]}, "conductivity_over_relaxation_time_by_axis_1e18_per_ohm_m_s": {"best conducting": {"300 K": [0.056, 0.55, 5.4, null], "600 K": [0.055, 0.54, 5.3, null], "900 K": [0.053, 0.53, 5.2, null]}, "second": {"300 K": [0.047, 0.47, 4.5, null], "600 K": [0.046, 0.46, 4.5, null], "900 K": [0.045, 0.45, 4.4, null]}, "third": {"300 K": [0.044, 0.43, 4.2, null], "600 K": [0.042, 0.42, 4.1, null], "900 K": [0.041, 0.41, 4.0, null]}}, "fermi_level_above_the_conduction_band_bottom_eV": {"300 K": [-0.06, 0.01, 0.13, null], "600 K": [-0.18, -0.05, 0.11, null], "900 K": [-0.32, -0.13, 0.08, null]}, "conductivity_mass_in_electron_masses": {"300 K": [0.58, 0.58, 0.6, null], "600 K": [0.59, 0.59, 0.61, null], "900 K": [0.61, 0.61, 0.62, null]}, "seebeck_mass_in_electron_masses": {"300 K": [0.57, 0.57, 0.58, null], "600 K": [0.58, 0.58, 0.58, null], "900 K": [0.58, 0.58, 0.58, null]}, "highest_power_factor_over_relaxation_time_1e10_W_per_m_K2_s": {"300 K": 3.2, "600 K": 8.8, "900 K": 16}, "doping_at_that_power_factor_per_cm3": {"300 K": 4e+19, "600 K": 1e+20, "900 K": 2e+20}, "seebeck_coefficient_at_that_power_factor_microvolt_per_K": {"300 K": -131, "600 K": -132, "900 K": -136}, "gap_of_these_bands_eV": 5.67}, "structure": {"cell": {"a": 6.282, "b": 5.049, "c": 10.27, "beta": 95.79}, "sites": [["Li", "4e", 0.1061, 0.1368, 0.2882], ["Li", "4e", 0.2257, 0.1714, 0.5721], ["Al", "4e", 0.4988, 0.6489, 0.658], ["B", "4e", 0.2013, 0.6773, 0.4409], ["O", "4e", 0.0505, 0.7022, 0.8598], ["O", "4e", 0.2642, 0.087, 0.9206], ["O", "4e", 0.3026, 0.6942, 0.0495], ["O", "4e", 0.3992, 0.1441, 0.2157]], "relaxed_in": "r²SCAN", "starting_structure": "a measured one from the Crystallography Open Database"}, "ground_state": {"method": "r²SCAN", "program": "dft", "energy_above_hull_meV_per_atom": 13, "magnetic_order": "none"}, "notes_on_the_results": {"notes": ["The bands have a gap of 5.67 eV, against a gap of 5.67 eV without spin–orbit coupling.", "Within 0.3 eV of their bottom, the conduction bands have minima at Γ (one valley).", "The sums count the calculated bands' states within 1.2 eV of the band edges, with BoltzTraP2's limit on the Fermi function's argument (fd._FD_XMAX) set to 60. For the second set, our script finds the mean squared velocity at each energy in bins of 0.005 meV, on up to eight randomly shifted k-meshes.", "BoltzTraP2 interpolated the bands from 457 k-points that symmetry leaves distinct, and misses further points near the edges by about 1 meV. The crystal's lattice planes lie up to 10.2 Å apart, so each k-point near a band edge was put on a line of 12 across the zone, at right angles to those planes. As a check, the sums were repeated with lines of half as many, and with a Fourier series that is smoother from one line to the next, each time with other random shifts. That changes the given tables of Seebeck coefficients and conductivities by 5% or less, with a coefficient's size taken as at least 86 μV/K and at most 500.", "A null Seebeck coefficient at one doping is where the Fermi level would lie over 0.5 eV beyond the gap, which wasn't calculated."]}, "run_times": {"this_property": ["r²SCAN+SOC single point with band energies, 3 runs (32 atoms, 32 k-points): from 24 s (bands at 42 k-points) to 42 s (bands at 134 k-points) on 16 vCPUs, summing to 95 s.", "r²SCAN+SOC single point with band energies, 2 runs (32 atoms, 32 k-points): 65 s (bands at 144 k-points) and 98 s (bands at 143 k-points) on 16 vCPUs (Intel Xeon).", "BoltzTraP2, band interpolation and Boltzmann transport, 3 runs (32 atoms, 18 bands): from 17 s (457 irreducible k-points) to 22 s (298 irreducible k-points) on 4 vCPUs (AMD EPYC), summing to 58 s.", "BoltzTraP2, band interpolation and search for valleys (32 atoms, 18 bands, 176 irreducible k-points): 2 s on 4 vCPUs (Intel Xeon).", "Together these used 73 vCPU-minutes."]}}